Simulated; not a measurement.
{"formula": "Sr3PdIn3", "space_group": "C2/m", "property": "relaxed structure and formation energy", "method": {"name": "r²SCAN", "program": "dft", "known_error": "On alloys and other crystals with few anions or none in our tests, it missed measured formation enthalpies by 0.05 eV per atom and volumes by 1.5% on average. Its competing phases and elements may have used any of our builds. Put on one zero, their energies agreed within 0.13 meV per atom in nine of ten, but about one magnetic run in fifty ended in another state."}, "notes": ["A learned potential took the relaxation's first steps, and DFT finished it. No distortion of lower symmetry was looked for, except any that an order of spins or orbitals brings, so the crystal may be unstable against one.", "The hull is built from a list of measured and predicted phases of these elements, in the same method. Most of those were relaxed by a learned potential and then loosely by DFT, which in a few left the potential's cell as it was.", "In our tests the cohesive energies of 22 transition metals missed by 0.4 eV per atom on average, and a compound carries its elements' errors in proportion.", "The states at the Fermi level are averaged over about 0.1 eV.", "A label such as Sr1 counts that element's sites, in the structure's order.", "The formation energy is relative to fcc Sr (ferromagnetic in r²SCAN, unlike the real metal; the moments lower that metal by about 8 meV per Sr atom), fcc Pd (ferromagnetic in r²SCAN, unlike the real metal; the moments lower that metal by about 10 meV per Pd atom) and tetragonal In.", "Our list of phases has no other structure of this formula, so none was compared."], "values": {"formation_energy_eV_per_atom": -0.602, "energy_above_hull_meV_per_atom": 29, "cohesive_energy_eV_per_atom": 2.99, "band_gap_eV": 0.0, "states_at_fermi_level_per_eV_per_atom": 0.55, "unenhanced_sommerfeld_coefficient_mJ_per_K2_per_mol_of_atoms": 1.3, "density_g_per_cm3": 5.4, "volume_Å3_per_atom": 31.34, "magnetic_order": "none", "dimensions_of_bonding": 3, "is_polar": false, "nearest_neighbours_Å": {"Pd–In": 2.73, "In–In": 3.08, "Sr–Pd": 3.31, "Sr–In": 3.42}, "neighbours": {"Sr1": "3 Pd (2 at 3.33 and 1 at 3.70 Å), 7 In at 3.42 to 3.70 Å and 6 Sr at 3.89 to 4.38 Å", "Sr2": "7 In at 3.47 to 3.50 Å and 8 Sr at 4.21 to 4.46 Å", "Sr3": "2 Pd at 3.31 Å, 6 In at 3.43 to 3.57 Å and 8 Sr at 4.20 to 4.46 Å", "Pd": "4 In (2 at 2.73, 1 at 2.82 and 1 at 2.86 Å) and 5 Sr (2 at 3.31, 2 at 3.33 and 1 at 3.70 Å)", "In1": "3 Pd (2 at 2.73 and 1 at 2.86 Å), 2 In at 3.31 Å and 6 Sr at 3.55 to 3.70 Å", "In2": "2 In at 3.08 and 3.15 Å (110° apart) and 7 Sr at 3.47 to 3.51 Å", "In3": "1 Pd at 2.82 Å, 1 In at 3.08 Å and 7 Sr at 3.42 to 3.56 Å"}, "lowest_mixture_of_other_formulas": [{"formula": "SrIn", "space_group": "Fdd2", "share_of_atoms": 0.571, "formation_energy_eV_per_atom": -0.564, "structure_is_from": "the Materials Project"}, {"formula": "SrPdIn", "space_group": "Pnma", "share_of_atoms": 0.429, "formation_energy_eV_per_atom": -0.72, "structure_is_from": "the Materials Project"}], "energy_above_that_mixture_meV_per_atom": 29}, "structure": {"cell": {"a": 12.396, "b": 4.375, "c": 16.909, "beta": 106.89}, "sites": [["Sr", "4i", 0.0129, 0, 0.388], ["Sr", "4i", 0.1152, 0, 0.9223], ["Sr", "4i", 0.2399, 0, 0.2395], ["Pd", "4i", 0.2888, 0, 0.6213], ["In", "4i", 0.32, 0, 0.4603], ["In", "4i", 0.3949, 0, 0.9208], ["In", "4i", 0.4747, 0, 0.7647]], "relaxed_in": "r²SCAN", "before_relaxation": {"source": "a calculated one from the Alexandria database", "space_group": "C2/m", "cell": {"a": 12.54, "b": 4.284, "c": 17.183, "beta": 106.21}, "sites": [["Sr", "4i", 0.0126, 0, 0.3879], ["Sr", "4i", 0.1183, 0, 0.9221], ["Sr", "4i", 0.24, 0, 0.2412], ["Pd", "4i", 0.2948, 0, 0.6245], ["In", "4i", 0.3217, 0, 0.461], ["In", "4i", 0.3955, 0, 0.9208], ["In", "4i", 0.4791, 0, 0.7665]]}}, "notes_on_the_results": {"notes": ["The relaxed crystal is itself among the listed phases, one from Alexandria.", "No lower state came from starting with parallel or opposed spins."]}, "run_times": {"relaxation_and_ground_state": ["The learned potential PET-MAD, first guess at the structure, which DFT may not use (14 atoms): 11 s on 4 vCPUs (AMD EPYC).", "r²SCAN single point, 2 runs (14 atoms): 26 s (90 k-points, light settings) and 28 s (25 k-points, spin-polarised) on 4 vCPUs (AMD EPYC).", "r²SCAN single point, 11 runs: from 8 s (14 atoms, 96 k-points, light settings) to 54 s (28 atoms, 48 k-points, spin-polarised, light settings) on 16 vCPUs (AMD EPYC), summing to 3.9 min.", "r²SCAN relaxation (14 atoms, 108 k-points, 5 steps): 21 s on 16 vCPUs (AMD EPYC).", "r²SCAN single point with band energies (14 atoms, 120 k-points, bands at 138 k-points): 33 s on 16 vCPUs (AMD EPYC).", "Together these used 81 vCPU-minutes."]}}